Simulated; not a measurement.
{"formula": "PbTe", "space_group": "Fm-3m", "property": "core-level binding energy in X-ray photoemission", "of": {"line": "Te 3d5/2"}, "method": {"name": "HSE06 without the valence electrons' spin–orbit coupling, with a core electron taken out of one atom in a supercell of 32 atoms, and the valence electrons relaxed (ΔSCF)", "program": "dft", "known_error": "In our tests without moments, this calculation in HSE06 put 15 measured lines of elements past Ti too low by 0.4 to 2.8 eV, so only differences between one element's crystals should be set against measurements."}, "notes": ["The hole leaves the supercell charged. The DFT code adds 0.09 eV for its periodic images, with the electrons' permittivity of 23.5 that it gives in r²SCAN.", "Counted from the valence band's top, an energy tells as much of that top as of the atom's charge, and a spectrum that is counted from the Fermi level would lie higher.", "If the valence band's top is mainly of the p states of Te, spin–orbit coupling would raise it, and the energy with it, by tenths of an eV.", "The energies are the calculation's own, with no measured line to set their scale. In the supercell, the DFT code's search for a lower state of the electrons was off. Satellites, vibrations and surfaces are left out.", "The remaining notes are on the crystal's structure and ground state.", "The ground state's two gaps alone don't show whether spin–orbit coupling has inverted the bands.", "Without spin–orbit coupling, the gap in r²SCAN+rVV10 of a compound of Pb, Bi or Po can be far wider than the real one, as it is in PbTe and Bi₂Te₃.", "With spin–orbit coupling a gap in r²SCAN+rVV10 is usually too narrow, unless the bands are inverted, so it needn't be nearer the real one than the gap without."], "structure": {"cell": {"a": 6.492}, "sites": [["Pb", "4a", 0, 0, 0], ["Te", "4b", 0.5, 0.5, 0.5]], "relaxed_in": "r²SCAN+rVV10", "starting_structure": "a measured one from the Crystallography Open Database"}, "values": {"binding_energy_from_the_valence_band_top_eV": 568.77, "counted_from": "the valence band's top"}, "ground_state": {"method": "r²SCAN+rVV10", "program": "dft", "energy_above_hull_meV_per_atom": 0, "magnetic_order": "none"}, "notes_on_the_results": {"notes": ["The same calculation in plain r²SCAN gives 571.60 eV. Part of that difference is the core's own, and alike in all of the element's crystals."]}, "run_times": {"this_property": ["HSE06 single point (2 atoms, 128 k-points): 5 s on 16 vCPUs (AMD EPYC).", "r²SCAN DFPT permittivity and Born charges with their ground state (2 atoms, 8×8×8 k-mesh, 13×13×13 k-mesh for the density and further k-points of its own for the field's response): 43 s on 4 vCPUs (AMD EPYC).", "pydefect, image-charge correction: 2 s on 4 vCPUs (AMD EPYC).", "HSE06 ΔSCF core-level binding energy from a ground state and a spin-polarised core-hole run (32 atoms, 2×2×2 k-mesh): 6.0 min on 32 vCPUs (AMD EPYC).", "r²SCAN+rVV10 single point (2 atoms, 128 k-points): 6 s on 4 vCPUs (AMD EPYC).", "r²SCAN single point (2 atoms, 128 k-points): 4 s on 4 vCPUs (AMD EPYC).", "r²SCAN ΔSCF core-level binding energy from a ground state and a spin-polarised core-hole run (32 atoms, 2×2×2 k-mesh): 34 s on 16 vCPUs (AMD EPYC).", "Together these used 3.4 vCPU-hours."]}}